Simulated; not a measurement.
{"formula": "K2TiS3", "space_group": "C2/c", "property": "dielectric response", "method": {"name": "r²SCAN perturbation theory for the field, and r²SCAN+rVV10 finite displacements for the vibrations, at 0 K", "program": "dft", "known_error": "In our tests against measurements, in r²SCAN, electronic permittivities under 5, in transition metals' compounds, were typically 10% off (4 crystals), and static ones under 20 were 4% off (85, mostly measured at room temperature)."}, "notes": ["In our tests on crystals that have gaps under 1.5 eV and no Pb or Bi, the electronic permittivity was up to 40% off.", "The indices and the reflectance, at normal incidence, hold well below the gap and above the vibrations, and the polarisability is by Clausius and Mossotti's relation. A single permittivity is a mean over directions, and the single index and the reflectance follow from the mean electronic permittivity. The principal indices are listed lowest first, and the birefringence is their spread.", "Tensors have x along a and y in the plane of a and b, and a Born tensor is that of the atom at its site's listed position, with a row for each direction of the field. An element's sites are numbered in the structure's order.", "The listed frequencies are harmonic, at Γ and transverse, with each degenerate set given once. Stability away from Γ wasn't calculated.", "The remaining notes are on the crystal's structure and ground state.", "The gap in r²SCAN+rVV10 is typically 20 to 30% too narrow, by our tests."], "caution": "Some of these results are doubtful; see the notes after them.", "values": {"static_permittivity": 11.5, "electronic_permittivity": 4.83, "ionic_permittivity": 6.68, "refractive_index": 2.2, "principal_refractive_indices": [1.914, 2.05, 2.575], "birefringence": 0.661, "reflectance_below_the_gap": 0.14, "electronic_polarisability_Å3_per_formula_unit": 20.8, "static_permittivity_tensor": [[7.48, 0, -1.59], [0, 6.92, 0], [-1.59, 0, 20.1]], "electronic_permittivity_tensor": [[3.67, 0, -0.14], [0, 4.2, 0], [-0.14, 0, 6.62]], "born_charges_e": [{"site": "K", "mean": 1.24, "tensor": [[1.29, -0.35, 0.04], [-0.16, 1.31, -0.06], [0.04, -0.02, 1.11]]}, {"site": "Ti", "mean": 3.52, "tensor": [[1.7, 0, -0.23], [0, 2.66, 0], [0.05, 0, 6.21]]}, {"site": "S1", "mean": -1.85, "tensor": [[-0.97, 0, -0.01], [0, -3.43, 0], [0.07, 0, -1.14]]}, {"site": "S2", "mean": -2.07, "tensor": [[-1.66, 0.04, 0.08], [0.08, -0.92, 0.47], [-0.1, 1.21, -3.65]]}], "infrared_active_frequencies_cm-1": [54, 90, 109, 112, 118, 123, 157, 157, 174, 221, 230, 248, 371, 402, 457], "permittivity_that_each_adds": [0.92, 0.0, 0.41, 0.09, 0.08, 0.45, 0.55, 0.26, 0.04, 0.0, 3.46, 0.0, 0.0, 0.15, 0.27], "other_optical_frequencies_cm-1": [69, 72, 92, 106, 110, 117, 118, 128, 136, 161, 178, 190, 217, 245, 326, 345, 373, 479], "highest_polar_longitudinal_frequency_cm-1": 501}, "structure": {"cell": {"a": 11.555, "b": 8.312, "c": 6.493, "beta": 93.18}, "sites": [["K", "8f", 0.1576, 0.1659, 0.2234], ["Ti", "4e", 0, 0.5849, 0.25], ["S", "4e", 0, 0.8505, 0.25], ["S", "8f", 0.1398, 0.4862, 0.4999]], "relaxed_in": "r²SCAN+rVV10", "starting_structure": "a calculated one from the Materials Project"}, "ground_state": {"method": "r²SCAN+rVV10", "program": "dft", "energy_above_hull_meV_per_atom": 0, "magnetic_order": "none"}, "notes_on_the_results": {"notes": ["The least direct gap is only 1.43 eV in r²SCAN+rVV10, whose gaps are usually too narrow, so the electronic permittivity and the figures that grow with it may be too large. In our tests r²SCAN's ε∞ was 7% above measurement in GaAs, but 29% in Cu₂O, whose band edge has d states.", "Of the 6.68 that the ions add to the mean permittivity, 3.46 comes from the vibration at 230 cm⁻¹ (kinetic energy 52% S and 47% Ti), 0.92 from that at 54 cm⁻¹ (73% S and 24% K) and 0.55 from that at 157 cm⁻¹ (71% K, 19% S and 10% Ti). The polar vibrations' mean frequency, weighted by what each adds and taken over inverse squares, is 116 cm⁻¹.", "The lowest optical vibration's kinetic energy is 73% S and 24% K, and the highest one's 54% S and 46% Ti.", "The structure's symmetry forbids piezoelectricity."]}, "run_times": {"this_property": ["r²SCAN+rVV10 finite-difference Γ-point phonons with their ground state (12 atoms, 80 k-points): 74 s on 16 vCPUs (AMD EPYC).", "r²SCAN DFPT permittivity and Born charges with their ground state (12 atoms, 80 k-points, further k-points of its own for the field's response): 35 s on 16 vCPUs (AMD EPYC).", "Together these used 29 vCPU-minutes."]}}